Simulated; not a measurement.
{"formula": "Ti3Mn2Fe", "space_group": "P4/mmm", "property": "optical response and colour of a metal", "method": {"name": "r²SCAN", "program": "dft", "known_error": "In our tests on 21 metals, its reflectance near 633 nm missed the measured one by 4 percentage points in the median, but by 19 to 28 in copper, TiN and AuAl₂, and in an earlier test by 38 in VN."}, "notes": ["The spectrum is that of independent particles, without local fields or spin–orbit coupling. The free electrons' damping isn't calculated, but taken as 0.1 eV. The transitions between bands are smeared by 0.1 eV, and their lifetimes, which would smooth peaks and dips, are left out.", "A reflectance is a flat surface's at normal incidence, and the colour is that of its mirror reflection in daylight. They and ε are means over polarisations. The film is free-standing and has that mean ε, and the sunlight is AM1.5G. The sphere is far smaller than the wavelength, and a value for a range is a mean over photon energy. The dip is the lowest clear local minimum from 390 to 750 nm, and its place is only rough.", "These are the figures of the magnetic order that is given, and can change much with that order. The plasma energy and colour can be far off if the moments are false.", "The lowest plasmon is taken as the first energy at which ε₁ rises through zero with an ε₂ under 2, or under 5 if that zero is sharp. The strongest peak of energy loss can lie far higher. Over 8 eV ε₁ often grazes zero, so the plasmon can be many eV wide, and another zero could have counted. Its energy hasn't been tested against measurement.", "The remaining notes are on the crystal's structure and ground state.", "r²SCAN puts the magnetic metals Cr, Fe and Co too low in energy beside many of their compounds, so one that has been made can seem unstable, most of all where that element is among its competing phases.", "r²SCAN can give a metal moments that are too large, or that the real one lacks, and can choose the wrong order."], "structure": {"cell": {"a": 3.004, "c": 9.026}, "sites": [["Ti", "1a", 0, 0, 0], ["Ti", "2g", 0, 0, 0.3377], ["Mn", "2h", 0.5, 0.5, 0.1666], ["Fe", "1d", 0.5, 0.5, 0.5]], "relaxed_in": "r²SCAN", "starting_structure": "a calculated one from the Alexandria database"}, "values": {"unscreened_plasma_energy_of_free_electrons_eV": 4.6, "least_unscreened_plasma_energy_over_polarisations_eV": 4.16, "polarisation_of_plasmon_and_onset": "across c", "lowest_plasmon_eV": 9.89, "interband_onset_eV": null, "reflectance_percent": {"450 nm": 47, "550 nm": 46, "633 nm": 47, "650 nm": 48}, "permittivity_at_633_nm": {"ε1": 3.9, "ε2": 16}, "dip_in_reflectance": {"wavelength_nm": 570, "reflectance_percent": 46}, "interband_ε2": {"0.5 eV": 81, "0.75 eV": 46, "1 eV": 29, "1.25 eV": 23, "1.5 eV": 19, "2 eV": 16, "3 eV": 20, "5 eV": 11}, "colour_CIELAB": {"L*": 74, "a*": 1, "b*": -1, "C*": 2}, "sunlight_absorbed_by_an_opaque_piece_percent": 43, "daylight_through_a_10_nm_film_percent": 26, "width_of_hyperbolic_range_eV": 0.0, "absorption_of_a_small_sphere_in_water_um2_per_um3": {"400 to 700 nm": 11, "700 to 1350 nm": 6.4}, "mean_interband_ε2_from_800_to_2500_nm": 35}, "ground_state": {"method": "r²SCAN", "program": "dft", "energy_above_hull_meV_per_atom": 5, "magnetic_order": "ferrimagnetic"}, "notes_on_the_results": {"notes": ["The free electrons' plasma energy is 4.60 eV (4.8 across c and 4.2 along c). The plasmon is given for light polarised across c, where the crystal conducts best. That polarisation's ε₁ first rises through zero at 1.66 eV, but with an ε₂ of 18 that is too damped to count as a plasmon. The lowest zero that is sharp, or has little loss, is the plasmon at 9.89 eV.", "Up to 8 eV, the mean ε₂ of the transitions between bands has local peaks of 26 at 3.8 eV and 4.8 at 7.6 eV. For light polarised across c, the ε₂ of the transitions between bands is already over 1 at 0.3 eV, the lowest energy that is looked at, so no onset is given. A clear window, in which it stays under 1 just above the plasmon, is looked for only where the plasmon lies under 5 eV.", "The absorption of a small sphere of it in water has no strong, clear peak between 0.5 and 5 eV, but rises to 40 μm² per μm³ by 5 eV. The sphere's plasmon needs ε₁ near −3.5 and a small ε₂.", "From 3.69 eV to 3.79 eV, ε₁ is negative for one polarisation and positive for another. But to count as hyperbolic it has to be larger in size than ε₂ in both, and no such range is 0.05 eV wide. Within that stretch it comes nearest at 3.76 eV, where ε is 1.1 + 27i across c and −1.1 + 25i along c."]}, "run_times": {"this_property": ["r²SCAN single point with independent-particle optics (6 atoms, 1,024 k-points, 100 bands, k·p interpolation between the k-points, spin-polarised): 2.7 min on 4 vCPUs (AMD EPYC)."]}}